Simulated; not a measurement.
{"formula": "K3AgMnCl6", "space_group": "R-3c", "property": "magnetic ground state among collinear orders", "method": {"name": "r²SCAN+U+rVV10 (U = 1.7 eV on Mn)", "program": "dft", "known_error": "On oxides and halides with a U in our tests, it told rightly whether a magnet has a net moment or is an antiferromagnet in 158 of 184, missed measured ordered moments by 0.3 μB on average, and gave an order to 10 of 11 that really have none. Its competing phases and elements may have used any of our builds. Put on one zero, their energies agreed within 0.13 meV per atom in nine of ten, but about one magnetic run in fifty ended in another state."}, "notes": ["The moments are spins alone, and a site's is that within a sphere whose radius is about 0.4 of its atom's shortest bond.", "In our tests on five chlorides and bromides, the gap in r²SCAN with a U was up to 1.5 eV too narrow."], "caution": "Some of these results are doubtful; see the notes after them.", "structure": {"cell": {"a": 11.92, "c": 13.656}, "sites": [["K", "18e", 0.3802, 0, 0.25], ["Ag", "6a", 0, 0, 0.25], ["Mn", "6b", 0, 0, 0], ["Cl", "36f", 0.0282, 0.1835, 0.3888]], "relaxed_in": "r²SCAN+U+rVV10 (U = 1.7 eV on Mn)", "starting_structure": "a guess, made by putting other elements into another crystal's structure, and relaxing or resizing it with learned potentials"}, "values": {"magnetic_order": "antiferromagnetic", "kind_of_order_is_decided_in_this_method": false, "net_moment_μB_per_formula_unit": 0.0, "site_moments_μB": {"Mn": [4.49, -4.49]}, "list_of_orders": [{"order": "spins opposed in all of the Mn–Mn pairs at 6.83 Å and 1/3 at 7.25 Å", "energy_meV_per_magnetic_atom": -0.4}, {"order": "the ground state's order (spins opposed in all of the Mn–Mn pairs at 6.83 Å and all at 7.25 Å)", "energy_meV_per_magnetic_atom": -0.3}, {"order": "spins opposed in none of the Mn–Mn pairs at 6.83 Å and 2/3 at 7.25 Å", "energy_meV_per_magnetic_atom": -0.3}, {"order": "spins opposed in half of the Mn–Mn pairs at 6.83 Å and half at 7.25 Å", "energy_meV_per_magnetic_atom": -0.3}, {"order": "parallel spins", "energy_meV_per_magnetic_atom": 0}]}, "ground_state": {"method": "r²SCAN+U+rVV10", "program": "dft", "energy_above_hull_meV_per_atom": 0}, "notes_on_the_results": {"notes": ["By their coarse meshes of k-points, the list's energies can be several meV off.", "The lowest orders that were compared lie within 1 meV per magnetic atom of each other, so in this method the crystal would order only below about 10 K, if at all, unless other pairs of spins couple more strongly.", "The magnetic order is undecided, since the lowest states are too close to rank with confidence. One of them has a net moment of 5.0 μB per formula unit, and the values are for another. Spins are opposed in all of the Mn–Mn pairs at 6.83 Å and in all at 7.25 Å. The spins form alternating (101) layers, 4.1 Å apart. With its spins parallel, the net moment is 5.00 μB per formula unit, which counts the spin outside the spheres too.", "This is the lowest state found from five collinear starts. The list's distances and energies, per Mn, are from rougher runs with fewer k-points, on the structure relaxed from parallel spins. With the full k-points, and relaxed only where that promised a gain, this state lies 0.3 meV per Mn below parallel spins. Relaxing this order promised next to no gain, so its structure is the one to which the parallel start relaxed. The order that is lowest in the list has no final run to set against this one, so the pattern of the opposed spins is in doubt. The gap depends on the order: in r²SCAN+U+rVV10 and on the same k-points, another state, with a net moment of 5.0 μB per formula unit, has a gap that is 0.14 eV narrower."]}}